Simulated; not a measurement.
{"formula": "InAlF4", "space_group": "I4/mcm", "property": "electric field gradients and quadrupole couplings", "method": {"name": "r²SCAN", "program": "dft", "known_error": "In our tests on 74 crystals, 83 quadrupole couplings of various elements lay typically 10% from the measured ones, and within 25% four times in five, though small ones can be far off."}, "notes": ["The gradients are for atoms at rest. Vzz is the tensor's principal value of largest size. A coupling is the size of eQVzz/h, for the isotope's tabulated quadrupole moment Q (Stone, IAEA, INDC(NDS)-0833, 2021). A site's number counts its element's sites in the structure's order.", "Spin–orbit coupling is left out, which can move the gradients at and beside In. In our tests it moved some heavy elements' by next to nothing, and Bi's in Bi₂Se₃ by over half.", "The remaining notes are on the crystal's structure and ground state.", "The gap of a halide in r²SCAN is typically 25 to 35% too narrow, by our tests."], "caution": "The crystal's structure or ground state is in some doubt; see the notes after the results.", "structure": {"cell": {"a": 5.072, "c": 12.762}, "sites": [["In", "4b", 0, 0.5, 0.25], ["Al", "4c", 0, 0, 0], ["F", "8f", 0, 0, 0.1392], ["F", "8h", 0.2031, 0.7031, 0]], "relaxed_in": "r²SCAN", "starting_structure": "a guess, made by putting other elements into another crystal's structure, and relaxing or resizing it with learned potentials"}, "values": {"sites": {"In": {"Vzz_1e21_V_per_m2": 2.08, "asymmetry": 0.0, "isotope": "115In", "quadrupole_coupling_size_MHz": 38.8, "highest_NQR_line_MHz": 6.47}, "Al": {"Vzz_1e21_V_per_m2": -2.08, "asymmetry": 0.0, "Vzz_axis": "along c (towards a neighbouring F)", "isotope": "27Al", "quadrupole_coupling_size_MHz": 7.38, "highest_NQR_line_MHz": 2.21}, "F1": {"Vzz_1e21_V_per_m2": 5.49, "asymmetry": 0.0}, "F2": {"Vzz_1e21_V_per_m2": 11.3, "asymmetry": 0.08}}}, "ground_state": {"method": "r²SCAN", "program": "dft", "energy_above_hull_meV_per_atom": 39, "magnetic_order": "none"}, "notes_on_the_results": {"notes": ["By Löwdin's projections, Al's p orbital along the axis of Vzz holds 0.38 electrons, and the two across it 0.36 each on average. These counts move charge from anions to cations, so they compare only between sites with like neighbours, and to about 0.03 electron. In our tests an imbalance of under 0.2 electron followed the gradient poorly.", "The remaining notes are on the crystal's structure and ground state.", "Another structure of this formula, one built by analogy with a form of TlAlF₄, in space group Imma, lies 17 meV per atom below the crystal."]}, "run_times": {"this_property": ["r²SCAN single point with electric field gradients (12 atoms, 243 k-points): 7 s on 4 vCPUs (AMD EPYC).", "r²SCAN single point (12 atoms, 243 k-points): 8 s on 4 vCPUs (AMD EPYC).", "Together these used 60 vCPU-seconds."]}}